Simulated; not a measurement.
{"formula": "Ti4NbIr", "space_group": "C2/m", "property": "relaxed structure and formation energy", "method": {"name": "r²SCAN", "program": "dft", "known_error": "On alloys and other crystals with few anions or none in our tests, it missed measured formation enthalpies by 0.05 eV per atom and volumes by 1.5% on average. Its competing phases and elements may have used any of our builds. Put on one zero, their energies agreed within 0.13 meV per atom in nine of ten, but about one magnetic run in fifty ended in another state."}, "notes": ["A learned potential took the relaxation's first steps, and DFT finished it. No distortion of lower symmetry was looked for, except any that an order of spins or orbitals brings, so the crystal may be unstable against one.", "The values with spin–orbit coupling rest on a further run, with no atom moved and the spins started along c. All the others leave it out.", "The hull is built from a list of measured and predicted phases of these elements, in the same method. Most of those were relaxed by a learned potential and then loosely by DFT, which in a few left the potential's cell as it was.", "In our tests the cohesive energies of 22 transition metals missed by 0.4 eV per atom on average, and a compound carries its elements' errors in proportion.", "The states at the Fermi level are averaged over about 0.1 eV.", "A label such as Ti1 counts that element's sites, in the structure's order.", "The formation energy is relative to ω-Ti (lower in r²SCAN than its usual form), bcc Nb and fcc Ir.", "Our list of phases has no other structure of this formula, so none was compared."], "caution": "Some of these results are doubtful; see the notes after them.", "values": {"formation_energy_eV_per_atom": -0.387, "energy_above_hull_meV_per_atom": 22, "cohesive_energy_eV_per_atom": 5.77, "band_gap_eV": 0.0, "states_at_fermi_level_per_eV_per_atom": 1.06, "unenhanced_sommerfeld_coefficient_mJ_per_K2_per_mol_of_atoms": 2.49, "density_g_per_cm3": 8.09, "volume_Å3_per_atom": 16.31, "magnetic_order": "antiferromagnetic", "kind_of_order_is_decided_in_this_method": true, "net_moment_μB_per_formula_unit": 0.0, "formation_energy_with_spin_orbit_eV_per_atom": -0.389, "band_gap_with_spin_orbit_eV": 0.0, "states_at_fermi_level_with_spin_orbit_per_eV_per_atom": 1.05, "dimensions_of_bonding": 3, "is_polar": false, "nearest_neighbours_Å": {"Ti–Ir": 2.66, "Ti–Nb": 2.74}, "neighbours": {"Ti1": "3 Ir (1 at 2.66 and 2 at 3.28 Å), 8 Ti at 2.74 to 3.25 Å and 3 Nb (2 at 2.74 and 1 at 3.22 Å)", "Ti2": "2 Ir at 2.68 Å, 8 Ti at 2.80 to 3.06 Å and 3 Nb (1 at 2.80 and 2 at 3.20 Å)", "Nb": "12 Ti (6 at 2.74 to 2.80 and 6 at 3.20 to 3.22 Å) and 2 Ir at 2.83 Å", "Ir": "12 Ti (6 at 2.66 to 2.68 and 6 at 3.28 to 3.31 Å) and 2 Nb at 2.83 Å"}, "lowest_mixture_of_other_formulas": [{"formula": "Ti3Ir", "space_group": "Pm-3n", "share_of_atoms": 0.667, "formation_energy_eV_per_atom": -0.614, "structure_is_from": "the Materials Project"}, {"formula": "Nb", "share_of_atoms": 0.167}, {"formula": "Ti", "share_of_atoms": 0.167}], "energy_above_that_mixture_meV_per_atom": 22}, "structure": {"cell": {"a": 9.652, "b": 4.418, "c": 5.653, "beta": 125.71}, "sites": [["Ti", "4i", 0.3221, 0, 0.6743], ["Ti", "4i", 0.3404, 0, 0.187], ["Nb", "2a", 0, 0, 0], ["Ir", "2c", 0, 0, 0.5]], "relaxed_in": "r²SCAN", "before_relaxation": {"source": "a calculated one from the Alexandria database", "space_group": "C2/m", "cell": {"a": 9.649, "b": 4.435, "c": 5.667, "beta": 125.77}, "sites": [["Ti", "4i", 0.3229, 0, 0.6766], ["Ti", "4i", 0.3396, 0, 0.1867], ["Nb", "2a", 0, 0, 0], ["Ir", "2c", 0, 0, 0.5]]}}, "notes_on_the_results": {"notes": ["Only some starts reach its moments, and DFT often gives such a metal moments that the real one lacks, so this one's may not be real."]}, "run_times": {"relaxation_and_ground_state": ["The learned potential PET-MAD, first guess at the structure, which DFT may not use (6 atoms): 13 s on 4 vCPUs (AMD EPYC).", "r²SCAN single point, 17 runs (6 atoms): from 10 s (96 k-points, spin-polarised) to 66 s (480 k-points, spin-polarised, light settings) on 4 vCPUs (AMD EPYC), summing to 7.5 min.", "r²SCAN single point, 12 runs (12 atoms, spin-polarised): from 8 s (240 k-points, light settings) to 29 s (288 k-points, light settings) on 16 vCPUs (AMD EPYC), summing to 3.7 min.", "r²SCAN relaxation, 4 runs: from 13 s (6 atoms, 400 k-points, 7 steps) to 36 s (12 atoms, 200 k-points, spin-polarised, 6 steps) on 16 vCPUs (AMD EPYC), summing to 1.9 min.", "r²SCAN single point with band energies (12 atoms, 486 k-points, bands at 335 k-points, spin-polarised): 50 s on 16 vCPUs (AMD EPYC).", "r²SCAN single point with density of states (12 atoms, 96 k-points, 768-point k-mesh for the density of states, spin-polarised): 23 s on 16 vCPUs (AMD EPYC).", "r²SCAN+SOC single point with density of states (12 atoms, 96 k-points, 768-point k-mesh for the density of states): 96 s on 16 vCPUs (AMD EPYC).", "Together these used 2.8 vCPU-hours."]}}